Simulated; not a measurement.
{"material": "amorphous Al₀.₈Ca₀.₂O₁.₄ on monolayer WSe₂", "family": "amorphous insulators on monolayer channels", "design": {"channel": "WSe2", "host": "Al", "guest": "Ca", "share": 0.2, "nitrogen": 0}, "what": "one periodic stack of amorphous Al₀.₈Ca₀.₂O₁.₄ and monolayer WSe₂, with two interfaces", "formula": "Al48Ca12W12H8O88Se24", "method": "A stack is periodic, with one perfect trigonal prismatic sheet of 12 formula units between the two faces of a film of the insulator. The film was melted and quenched alone by the learned potential PET-MAD, with every mass set to 25 u, and four hydrogens on each face, which extra anions balance (two H₂O in an oxide). Restraints kept it within 21 Å, the anions apart, and each hydrogen on an anion near its face. That potential, with D3's dispersion, laid the sheet on the film and set the stack's height. Then r²SCAN+rVV10 relaxed its atoms for up to about eight steps at Γ, and r²SCAN at one other k-point lined up the sheet and the film's middle by the potentials at their atoms. The insulator's edges are medians over 6 cells of the glass alone, which PET-MAD quenched and r²SCAN relaxed. They are from PBE0 with 1/ε∞ of exact exchange, in one snapshot of PET-MAD's zero-point and 300 K vibrations. The sheet is cut from the 2H crystal, as r²SCAN+rVV10 relaxes that. Its edges are the free sheet's in HSE06, each moved as spin–orbit coupling moves r²SCAN's. The code is our DFT code, but for the crystal, the spin–orbit shifts and the glass's ε∞, which are VASP's.", "check_against_measurements": {"summary": "This method failed its check, against 20 barriers for holes by photoemission on MoS₂ and WS₂ of one or more layers. A change of insulator was 1.31 eV off (root mean square), where 0.5 was allowed and predicting no change gives 1.28. The values were 1.0 eV off, and the worst, one each of TiO₂ and ZnO, 2.5 eV. Three changes of channel on silica were 0.95 eV off, against 0.57. Six conduction edges by internal photoemission were from 0.4 eV too low to 1.4 eV too high. These figures are from before hydrogen was tethered to the anions in the melt. The channel's gap, which the barrier for electrons subtracts, is unchecked, as are the density, the permittivity and the bonds.", "properties": {}}, "caveats": ["The barriers rest on the dipoles of the film's faces, which the potential and the assumed amount of hydrogen set, and the standard errors leave that out. The potential feels no long-range field, and nothing keeps a film unpolarised. So a stack's barriers are for the film's middle, between faces whose own can differ by 2 eV. An insulator that is grown on a sheet may meet it quite differently, and its screening of the sheet's gap isn't included.", "A stack has a gap if r²SCAN gives it over 0.3 eV at its one k-point. The others are averaged in, and the mean is unsound if they are the majority.", "By our own rule, a cell is partly crystallised if its cations' strongest Bragg peak is over half a perfect crystal's. Glassy ones have 0.15 to 0.4 of it, and some lie between.", "The hybrid's gaps of these glasses can miss those of real films by about 2 eV either way. Silica's is 9.9 eV against a measured 8.9 (Afanas'ev and Stesmans, 2000).", "The quick quench leaves defects in some films, such as molecules of water, or silicon with under four anions."], "this_stack": {"electron_barrier_ev": 1.863, "hole_barrier_ev": 3.368, "r2scan_gap_at_one_k_point_ev": 2.285}, "mean_of_all_stacks": {"electron_barrier_ev": 1.99, "hole_barrier_ev": 3.234, "percent_with_a_gap": 100.0}, "partly_crystallised": false, "strongest_bragg_peak_of_the_cations": 0.175, "closest_pair_across_without_hydrogen": {"atoms": "Se–O", "angstrom": 2.99}, "hydrogens_on_no_anion": 0, "oxygens_with_two_or_more_hydrogens": 0, "quench_ps": 13.8, "structure_from_learned_potential": {"lattice_angstrom": [[11.424, 0.0, 0.0], [-5.712, 9.894, 0.0], [0.0, 0.0, 25.99]], "sites_fractional": [["W", 0.1562, 0.6672, 0.0668], ["Se", 0.8243, 0.3343, 0.0015], ["Se", 0.8218, 0.3326, 0.1292], ["W", 0.3225, 0.0006, 0.066], ["Se", 0.9893, 0.6675, 0.0032], ["Se", 0.9883, 0.6668, 0.1301], ["W", 0.1564, 0.1668, 0.0662], ["Se", 0.8228, 0.8332, 0.0019], ["Se", 0.8233, 0.8332, 0.1288], ["W", 0.3232, 0.5, 0.0666], ["Se", 0.99, 0.167, 0.0021], ["Se", 0.9887, 0.1659, 0.13], ["W", 0.4883, 0.8334, 0.0656], ["Se", 0.1571, 0.5012, 0.003], ["Se", 0.1558, 0.5, 0.1306], ["W", 0.489, 0.3329, 0.0655], ["Se", 0.1562, 0.0007, 0.0019], ["Se", 0.1567, 0.0005, 0.1303], ["W", 0.6553, 0.6657, 0.0657], ["Se", 0.3221, 0.3338, 0.002], ["Se", 0.3233, 0.3329, 0.1302], ["W", 0.8226, 0.0007, 0.0655], ["Se", 0.4888, 0.6661, 0.0021], ["Se", 0.4904, 0.6682, 0.13], ["W", 0.6552, 0.168, 0.0649], ["Se", 0.3214, 0.8329, 0.0021], ["Se", 0.3228, 0.8345, 0.1302], ["W", 0.8215, 0.4993, 0.0658], ["Se", 0.4882, 0.1665, 0.0012], ["Se", 0.4893, 0.1668, 0.1298], ["W", 0.9906, 0.8349, 0.0662], ["Se", 0.656, 0.4998, 0.0015], ["Se", 0.6548, 0.4987, 0.1294], ["W", 0.9899, 0.3333, 0.0661], ["Se", 0.6556, 0.0001, 0.0014], ["Se", 0.6546, 0.002, 0.1281], ["O", 0.7761, 0.4864, 0.5669], ["Ca", 0.732, 0.4038, 0.6852], ["O", 0.3974, 0.8581, 0.6401], ["O", 0.3816, 0.9636, 0.7376], ["Al", 0.6637, 0.9404, 0.4276], ["O", 0.8163, 0.2784, 0.5346], ["O", 0.6273, 0.1126, 0.2635], ["O", 0.9105, 0.7058, 0.8267], ["O", 0.6062, 0.8729, 0.3205], ["Al", 0.0332, 0.7132, 0.3531], ["Al", 0.6172, 0.082, 0.8264], ["O", 0.5571, 0.8109, 0.5786], ["Al", 0.1377, 0.9716, 0.4873], ["O", 0.303, 0.3677, 0.3135], ["Al", 0.1244, 0.7042, 0.5292], ["Al", 0.7145, 0.2412, 0.4028], ["Al", 0.1873, 0.9103, 0.2707], ["O", 0.4918, 0.358, 0.5244], ["Al", 0.4283, 0.8551, 0.7043], ["Ca", 0.392, 0.8241, 0.3425], ["O", 0.457, 0.2685, 0.7166], ["O", 0.5764, 0.5885, 0.559], ["Al", 0.6877, 0.7841, 0.3428], ["Al", 0.3963, 0.1077, 0.4021], ["O", 0.6467, 0.7076, 0.7828], ["O", 0.0566, 0.3193, 0.6237], ["O", 0.1559, 0.4698, 0.7365], ["O", 0.1728, 0.7723, 0.3101], ["O", 0.7377, 0.5188, 0.4751], ["O", 0.0268, 0.8467, 0.3827], ["O", 0.4468, 0.9655, 0.8367], ["O", 0.1797, 0.0497, 0.3079], ["O", 0.8563, 0.8625, 0.3134], ["O", 0.7452, 0.1951, 0.8659], ["O", 0.5731, 0.0617, 0.5625], ["Al", 0.6561, 0.5013, 0.5346], ["O", 0.2975, 0.7447, 0.5342], ["O", 0.3292, 0.0301, 0.6118], ["O", 0.7299, 0.4347, 0.8632], ["Al", 0.3205, 0.2239, 0.3161], ["O", 0.1393, 0.765, 0.7954], ["O", 0.9242, 0.1153, 0.5481], ["O", 0.5757, 0.607, 0.3298], ["O", 0.0032, 0.3446, 0.3605], ["Al", 0.3862, 0.7376, 0.5923], ["O", 0.7253, 0.9991, 0.491], ["O", 0.0015, 0.9894, 0.4659], ["O", 0.0241, 0.116, 0.3701], ["Al", 0.3156, 0.3592, 0.8287], ["O", 0.7724, 0.8396, 0.6377], ["O", 0.695, 0.9828, 0.7988], ["O", 0.0331, 0.8429, 0.2394], ["Al", 0.7496, 0.1095, 0.5509], ["O", 0.4226, 0.4927, 0.7255], ["O", 0.9551, 0.4526, 0.8081], ["O", 0.4688, 0.2557, 0.2827], ["Al", 0.2333, 0.4152, 0.6226], ["Al", 0.6902, 0.9945, 0.2737], ["Al", 0.9209, 0.5834, 0.6058], ["Ca", 0.5316, 0.3904, 0.435], ["Al", 0.8332, 0.4274, 0.5062], ["Al", 0.9105, 0.3033, 0.8498], ["O", 0.9113, 0.7922, 0.7379], ["O", 0.2698, 0.3834, 0.5585], ["O", 0.0675, 0.6067, 0.8917], ["Al", 0.8933, 0.7991, 0.6689], ["O", 0.4858, 0.8653, 0.4274], ["O", 0.8453, 0.3717, 0.4401], ["Al", 0.9007, 0.2906, 0.6465], ["O", 0.5965, 0.2058, 0.7839], ["Ca", 0.8721, 0.7536, 0.451], ["O", 0.6789, 0.5037, 0.7668], ["O", 0.803, 0.8173, 0.5297], ["O", 0.2622, 0.2897, 0.6532], ["Al", 0.746, 0.9713, 0.6658], ["Al", 0.0102, 0.4453, 0.4145], ["O", 0.0815, 0.7979, 0.4895], ["Al", 0.4, 0.5449, 0.3173], ["Al", 0.5262, 0.5265, 0.781], ["O", 0.0638, 0.6021, 0.3878], ["Al", 0.4834, 0.0352, 0.6187], ["O", 0.8402, 0.6322, 0.6534], ["O", 0.313, 0.5878, 0.3625], ["O", 0.2356, 0.255, 0.7719], ["O", 0.2015, 0.0021, 0.8065], ["Al", 0.7801, 0.2548, 0.2891], ["Al", 0.8732, 0.059, 0.7758], ["O", 0.9084, 0.4432, 0.6351], ["O", 0.4232, 0.037, 0.3465], ["Al", 0.1538, 0.9189, 0.6031], ["Al", 0.1409, 0.1163, 0.8131], ["Al", 0.8841, 0.7515, 0.2713], ["Al", 0.0224, 0.9735, 0.3461], ["Al", 0.0105, 0.6201, 0.8322], ["Al", 0.5931, 0.8267, 0.7669], ["O", 0.8824, 0.6322, 0.3158], ["O", 0.8431, 0.1396, 0.2953], ["O", 0.052, 0.9281, 0.6511], ["O", 0.8776, 0.033, 0.7106], ["Al", 0.9917, 0.3718, 0.7551], ["Al", 0.4699, 0.1015, 0.2821], ["Al", 0.4932, 0.1412, 0.7256], ["O", 0.9555, 0.2284, 0.7972], ["O", 0.5755, 0.1455, 0.6693], ["O", 0.4779, 0.3802, 0.8238], ["Ca", 0.6652, 0.4665, 0.2968], ["O", 0.9738, 0.992, 0.8046], ["O", 0.7228, 0.3091, 0.3406], ["O", 0.1283, 0.4329, 0.4532], ["Al", 0.0349, 0.8559, 0.7905], ["O", 0.7351, 0.6425, 0.2369], ["Al", 0.3024, 0.917, 0.8008], ["Al", 0.3345, 0.3127, 0.7132], ["O", 0.0435, 0.334, 0.8917], ["Al", 0.3185, 0.5576, 0.7539], ["O", 0.4098, 0.737, 0.7548], ["O", 0.0792, 0.7396, 0.592], ["Ca", 0.4476, 0.9714, 0.4929], ["O", 0.601, 0.8951, 0.7044], ["O", 0.3729, 0.5276, 0.8153], ["O", 0.2977, 0.0338, 0.4577], ["O", 0.861, 0.2967, 0.7121], ["Ca", 0.3323, 0.6375, 0.4473], ["Al", 0.875, 0.983, 0.5051], ["O", 0.1482, 0.0257, 0.5536], ["O", 0.3587, 0.2353, 0.3839], ["O", 0.5595, 0.1938, 0.4322], ["O", 0.7213, 0.8289, 0.4082], ["O", 0.7888, 0.1124, 0.6256], ["O", 0.7565, 0.1079, 0.3955], ["Al", 0.6767, 0.7638, 0.5759], ["Al", 0.9096, 0.1672, 0.3582], ["O", 0.411, 0.4948, 0.4603], ["Al", 0.4202, 0.4687, 0.5248], ["O", 0.3454, 0.9818, 0.2434], ["O", 0.8957, 0.3992, 0.2547], ["Ca", 0.3389, 0.2153, 0.5806], ["O", 0.0057, 0.5354, 0.5239], ["O", 0.3473, 0.615, 0.2658], ["Ca", 0.1235, 0.5353, 0.3055], ["Ca", 0.2077, 0.3333, 0.3979], ["O", 0.7118, 0.9066, 0.2239], ["Ca", 0.0219, 0.1013, 0.6207], ["Al", 0.6215, 0.3605, 0.8122], ["O", 0.1884, 0.2327, 0.8674], ["Al", 0.788, 0.6769, 0.7798], ["Ca", 0.0438, 0.3483, 0.5309], ["O", 0.3144, 0.5878, 0.6272], ["H", 0.3788, 0.627, 0.2309], ["H", 0.6845, 0.6837, 0.2248], ["H", 0.8962, 0.3923, 0.2176], ["H", 0.7975, 0.9508, 0.2067], ["H", 0.0668, 0.6589, 0.9207], ["H", 0.7282, 0.3785, 0.891], ["H", 0.1235, 0.2663, 0.8816], ["H", 0.0839, 0.4183, 0.9105]]}, "structure_after_r2scan": {"lattice_angstrom": [[11.424, 0.0, 0.0], [-5.712, 9.894, 0.0], [0.0, 0.0, 25.99]], "sites_fractional": [["W", 0.1221, 0.6602, 0.0625], ["Se", 0.7907, 0.3268, 0.9974], ["Se", 0.7878, 0.3254, 0.1257], ["W", 0.2894, 0.9933, 0.0618], ["Se", 0.9558, 0.6599, 0.9978], ["Se", 0.9552, 0.6596, 0.1267], ["W", 0.1224, 0.159, 0.0621], ["Se", 0.7891, 0.8258, 0.9976], ["Se", 0.7902, 0.8254, 0.1251], ["W", 0.2902, 0.4928, 0.063], ["Se", 0.9549, 0.1582, 0.9981], ["Se", 0.9552, 0.1581, 0.1265], ["W", 0.4554, 0.8264, 0.0619], ["Se", 0.1238, 0.4931, 0.9996], ["Se", 0.1223, 0.493, 0.1269], ["W", 0.4558, 0.3255, 0.0616], ["Se", 0.1229, 0.9933, 0.9974], ["Se", 0.1233, 0.9929, 0.1264], ["W", 0.6224, 0.6585, 0.0619], ["Se", 0.2888, 0.3268, 0.998], ["Se", 0.2897, 0.3249, 0.1266], ["W", 0.7878, 0.9923, 0.0619], ["Se", 0.4553, 0.6589, 0.998], ["Se", 0.4574, 0.661, 0.1267], ["W", 0.6216, 0.1593, 0.061], ["Se", 0.2886, 0.826, 0.9977], ["Se", 0.2891, 0.8271, 0.1267], ["W", 0.7894, 0.4933, 0.0617], ["Se", 0.4552, 0.1593, 0.9968], ["Se", 0.4561, 0.1593, 0.1261], ["W", 0.9571, 0.8264, 0.0618], ["Se", 0.6225, 0.4926, 0.9972], ["Se", 0.6218, 0.4911, 0.1259], ["W", 0.9557, 0.3252, 0.0624], ["Se", 0.6217, 0.992, 0.997], ["Se", 0.6211, 0.9941, 0.1256], ["O", 0.7591, 0.4554, 0.573], ["Ca", 0.7299, 0.4016, 0.6766], ["O", 0.4061, 0.858, 0.6395], ["O", 0.3888, 0.956, 0.7371], ["Al", 0.6742, 0.9505, 0.4291], ["O", 0.8279, 0.2772, 0.5348], ["O", 0.6373, 0.128, 0.2655], ["O", 0.9172, 0.6956, 0.8251], ["O", 0.6165, 0.8847, 0.3192], ["Al", 0.0399, 0.7241, 0.3534], ["Al", 0.6222, 0.0714, 0.8274], ["O", 0.5589, 0.8034, 0.5762], ["Al", 0.1444, 0.9722, 0.488], ["O", 0.312, 0.3801, 0.3166], ["Al", 0.1318, 0.7089, 0.5316], ["Al", 0.7234, 0.2521, 0.4049], ["Al", 0.1972, 0.9225, 0.2722], ["O", 0.4915, 0.3578, 0.5228], ["Al", 0.4337, 0.8466, 0.7036], ["Ca", 0.4019, 0.8362, 0.3431], ["O", 0.4632, 0.261, 0.7163], ["O", 0.5814, 0.5838, 0.5632], ["Al", 0.6981, 0.7969, 0.3426], ["Al", 0.4058, 0.1192, 0.4047], ["O", 0.6522, 0.6988, 0.782], ["O", 0.0637, 0.3182, 0.6254], ["O", 0.1598, 0.4573, 0.7367], ["O", 0.1815, 0.7832, 0.3115], ["O", 0.7457, 0.522, 0.4809], ["O", 0.0339, 0.8567, 0.3837], ["O", 0.4518, 0.9532, 0.8371], ["O", 0.1894, 0.0617, 0.3102], ["O", 0.8666, 0.8773, 0.3134], ["O", 0.7514, 0.1828, 0.8669], ["O", 0.5838, 0.063, 0.5635], ["Al", 0.6557, 0.4925, 0.5389], ["O", 0.3019, 0.7417, 0.5346], ["O", 0.3395, 0.0331, 0.611], ["O", 0.7291, 0.4151, 0.8644], ["Al", 0.329, 0.2358, 0.319], ["O", 0.1468, 0.7553, 0.7942], ["O", 0.9357, 0.1168, 0.5494], ["O", 0.5847, 0.6183, 0.3319], ["O", 0.0157, 0.3564, 0.3641], ["Al", 0.3908, 0.7349, 0.5926], ["O", 0.7349, 0.0013, 0.4929], ["O", 0.0082, 0.9897, 0.4672], ["O", 0.0344, 0.1282, 0.3727], ["Al", 0.3206, 0.3496, 0.829], ["O", 0.7786, 0.8392, 0.6379], ["O", 0.7007, 0.9728, 0.7989], ["O", 0.044, 0.8559, 0.2406], ["Al", 0.7598, 0.1093, 0.5524], ["O", 0.4276, 0.4844, 0.7255], ["O", 0.9629, 0.4436, 0.8103], ["O", 0.478, 0.2683, 0.2861], ["Al", 0.24, 0.415, 0.6249], ["Al", 0.7019, 0.0108, 0.2737], ["Al", 0.9302, 0.5761, 0.6013], ["Ca", 0.5433, 0.4068, 0.4346], ["Al", 0.831, 0.4218, 0.5097], ["Al", 0.9168, 0.2931, 0.8511], ["O", 0.9166, 0.7802, 0.736], ["O", 0.2754, 0.3869, 0.5598], ["O", 0.0805, 0.6043, 0.8915], ["Al", 0.901, 0.796, 0.6671], ["O", 0.4968, 0.8777, 0.4284], ["O", 0.854, 0.3818, 0.443], ["Al", 0.9084, 0.2902, 0.6489], ["O", 0.5986, 0.1939, 0.7853], ["Ca", 0.8784, 0.7558, 0.4525], ["O", 0.6832, 0.4947, 0.7665], ["O", 0.8083, 0.8166, 0.5306], ["O", 0.268, 0.2861, 0.6532], ["Al", 0.7543, 0.971, 0.6671], ["Al", 0.0183, 0.4578, 0.4166], ["O", 0.0896, 0.7982, 0.4897], ["Al", 0.4089, 0.5574, 0.3197], ["Al", 0.5311, 0.5179, 0.7811], ["O", 0.0661, 0.6109, 0.3884], ["Al", 0.492, 0.0352, 0.6191], ["O", 0.8476, 0.6333, 0.6462], ["O", 0.3217, 0.5989, 0.3656], ["O", 0.2419, 0.2446, 0.7718], ["O", 0.2072, 0.9914, 0.8056], ["Al", 0.7898, 0.2689, 0.2909], ["Al", 0.8791, 0.0499, 0.7768], ["O", 0.9201, 0.4443, 0.6374], ["O", 0.4337, 0.0495, 0.3491], ["Al", 0.1632, 0.9218, 0.6051], ["Al", 0.1463, 0.1051, 0.8127], ["Al", 0.893, 0.7651, 0.2712], ["Al", 0.0314, 0.9855, 0.3479], ["Al", 0.0198, 0.6128, 0.8321], ["Al", 0.5981, 0.8177, 0.7666], ["O", 0.889, 0.6455, 0.3163], ["O", 0.8531, 0.1545, 0.298], ["O", 0.0606, 0.9307, 0.6525], ["O", 0.8863, 0.0307, 0.7112], ["Al", 0.9956, 0.3626, 0.7563], ["Al", 0.4793, 0.1143, 0.2844], ["Al", 0.5014, 0.1349, 0.7261], ["O", 0.9608, 0.219, 0.798], ["O", 0.5847, 0.143, 0.6697], ["O", 0.4832, 0.3723, 0.8236], ["Ca", 0.6744, 0.4797, 0.2965], ["O", 0.9794, 0.9806, 0.8036], ["O", 0.7349, 0.3231, 0.3433], ["O", 0.1366, 0.4529, 0.4576], ["Al", 0.0415, 0.845, 0.7888], ["O", 0.7437, 0.6555, 0.2371], ["Al", 0.3093, 0.9074, 0.8004], ["Al", 0.3406, 0.3048, 0.7132], ["O", 0.0517, 0.3244, 0.892], ["Al", 0.3225, 0.5482, 0.7541], ["O", 0.4151, 0.7276, 0.7538], ["O", 0.0932, 0.7454, 0.5943], ["Ca", 0.4574, 0.9804, 0.4943], ["O", 0.6072, 0.8891, 0.7044], ["O", 0.377, 0.5178, 0.8152], ["O", 0.3062, 0.0394, 0.4595], ["O", 0.8643, 0.2906, 0.7136], ["Ca", 0.346, 0.6514, 0.4499], ["Al", 0.8832, 0.9837, 0.5067], ["O", 0.1528, 0.0237, 0.5546], ["O", 0.3669, 0.2462, 0.387], ["O", 0.5694, 0.2067, 0.4347], ["O", 0.731, 0.84, 0.4082], ["O", 0.7979, 0.1116, 0.6266], ["O", 0.7667, 0.1195, 0.3984], ["Al", 0.6823, 0.7613, 0.5771], ["Al", 0.9198, 0.1791, 0.3605], ["O", 0.4205, 0.5056, 0.462], ["Al", 0.426, 0.4728, 0.5262], ["O", 0.3559, 0.9931, 0.246], ["O", 0.9055, 0.4143, 0.2571], ["Ca", 0.3412, 0.2143, 0.5792], ["O", 0.9959, 0.5428, 0.5353], ["O", 0.3559, 0.6287, 0.2691], ["Ca", 0.1318, 0.5472, 0.3073], ["Ca", 0.2173, 0.35, 0.4002], ["O", 0.731, 0.938, 0.2208], ["Ca", 0.0285, 0.1014, 0.6232], ["Al", 0.6257, 0.3507, 0.8118], ["O", 0.1934, 0.2205, 0.8672], ["Al", 0.7938, 0.6674, 0.7788], ["Ca", 0.0519, 0.3504, 0.5336], ["O", 0.3197, 0.5881, 0.6297], ["H", 0.3888, 0.6454, 0.2343], ["H", 0.697, 0.6956, 0.2204], ["H", 0.9118, 0.4112, 0.2202], ["H", 0.8232, 0.9801, 0.2093], ["H", 0.1191, 0.6772, 0.9157], ["H", 0.73, 0.35, 0.8878], ["H", 0.1293, 0.2539, 0.8821], ["H", 0.0934, 0.408, 0.9113]]}, "definitions": "The barrier for holes is the channel's valence edge less the insulator's, and that for electrons is the insulator's conduction edge less the channel's. By our own rule, the glass's valence edge passes over one filled level for every 20 anions, which in oxides usually puts it 0.2 to 0.7 eV under the highest, and with nitrogen can put it further. Its conduction edge passes over up to as many empty levels that are spread over fewer than ten atoms.", "run_times": ["r²SCAN and HSE06 on the channel in our DFT code, 2 runs (3 to 12 atoms): 24 to 45 s each on 16 vCPUs (AMD EPYC, Intel Xeon).", "melt, quench and vibrations of the glass with PET-MAD, 6 runs (120 atoms): 2,624 to 3,227 s each on 4 vCPUs (AMD EPYC).", "r²SCAN relaxation of the glass in our DFT code, 6 runs (120 atoms): 98 to 275 s each on 16 vCPUs (AMD EPYC).", "levels of the glass in our DFT code, once with HSE06 and twice with dielectric-dependent PBE0, 6 runs (120 atoms): 168 to 495 s each on 16 vCPUs (AMD EPYC, Intel Xeon).", "melt and quench of the film with PET-MAD, 16 runs (156 atoms): 1,001 to 3,223 s each on 4 vCPUs (AMD EPYC, Intel Xeon).", "relaxation of the sheet on the film with PET-MAD and D3, 16 runs (192 atoms): 408 to 915 s each on 4 vCPUs (AMD EPYC, Intel Xeon).", "r²SCAN+rVV10 relaxation of the stack in our DFT code, 16 runs (192 atoms): 63 to 142 s each on 16 vCPUs (AMD EPYC, Intel Xeon)."]}